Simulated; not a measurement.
{"formula": "CdGa2SnAs4", "space_group": "I-42m", "property": "phonon spectrum", "method": {"name": "harmonic phonons by finite displacements in r²SCAN+rVV10", "program": "The DFT code for the forces and phonopy 4.13 for the interpolation, with our own scripts for the force constants and sums", "known_error": "In our tests of r²SCAN on insulators without moments, the highest optical frequency at Γ, without any longitudinal shift, was typically 1.3% from the measured one (91 crystals) and the entropy at 298 K 1.2% (62), with nine in ten within about 6 and 4%, but one soft polar mode was 30% too low."}, "notes": ["The force constants are from frozen waves at 4 distinct wavevectors, on a superlattice that is at least 11 Å across.", "The band gap in r²SCAN+rVV10 is too small for Born charges, so the LO–TO splitting is left out near Γ, and the top of each band of modes may be too low. So may the highest frequency, and any gap between the bands may be too wide or not be real.", "The sums over the modes are given whether or not the crystal survives to each temperature, and leave out anharmonicity and thermal expansion.", "An instability between the calculated wavevectors could be missed, as could a weak one to a uniform strain.", "The Debye temperature is that of a Debye spectrum with the same mean frequency, and can lie far from the usual one, which rests on the sound waves.", "The dispersion's lines are in the reciprocal axes of the conventional cell, and run from Γ up to the wave that doubles the primitive cell. A point with * is interpolated, which is least sure for the lowest branches, and can make a real mode imaginary. Without the LO–TO splitting, its longitudinal modes may be too low at ζ = 0, and any interpolated point is less sure.", "Wavevectors q are in the reciprocal axes of the conventional cell.", "The values leave out spin–orbit coupling.", "The remaining notes are on the crystal's structure and ground state.", "The ground state's two gaps alone don't show whether spin–orbit coupling has inverted the bands.", "With spin–orbit coupling a gap in r²SCAN+rVV10 is usually too narrow, unless the bands are inverted, so it needn't be nearer the real one than the gap without."], "caution": "Some of these results are doubtful; see the notes after them.", "structure": {"cell": {"a": 5.852, "c": 11.732}, "sites": [["Cd", "2a", 0, 0, 0], ["Ga", "4d", 0, 0.5, 0.25], ["Sn", "2b", 0, 0, 0.5], ["As", "8i", 0.2502, 0.2502, 0.1346]], "relaxed_in": "r²SCAN+rVV10", "starting_structure": "a calculated one from the Alexandria database"}, "values": {"has_imaginary_modes": false, "highest_frequency_cm-1": 258, "optical_frequencies_at_gamma_cm-1": [58, 58, 72, 89, 89, 90, 170, 170, 186, 191, 192, 208, 222, 222, 234, 234, 238, 239, 244, 244, 248], "frequencies_at_zone_boundary_cm-1": {"q = (1/2, 1/2, 0)": [43, 48, 51, 53, 54, 64, 83, 83, 138, 148, 164, 182, 199, 209, 218, 218, 225, 231, 233, 238, 239, 244, 244, 247], "q = (0, 0, 1)": [48, 48, 54, 59, 59, 64, 64, 75, 109, 123, 186, 186, 203, 212, 220, 225, 225, 226, 234, 234, 243, 243, 244, 258], "q = (1/2, 0, 1/2)": [55, 55, 60, 67, 73, 76, 93, 94, 120, 122, 157, 162, 196, 199, 210, 222, 227, 230, 234, 239, 240, 242, 254, 254]}, "dispersion_cm-1": {"(ζ, 0, 0)": {"ζ = 0": [0, 0, 0, 58, 58, 72, 89, 89, 90, 170, 170, 186, 191, 192, 208, 222, 222, 234, 234, 238, 239, 244, 244, 248], "ζ = 1/4*": [33, 39, 55, 63, 64, 76, 76, 89, 96, 156, 163, 182, 195, 197, 199, 222, 225, 233, 236, 236, 240, 246, 246, 249], "ζ = 1/2*": [53, 59, 60, 65, 70, 80, 90, 94, 113, 135, 145, 171, 187, 207, 208, 224, 225, 231, 236, 240, 240, 242, 252, 253], "ζ = 3/4*": [53, 54, 60, 65, 68, 71, 75, 82, 113, 127, 159, 181, 194, 212, 216, 223, 229, 231, 236, 239, 242, 244, 246, 252], "ζ = 1": [48, 48, 54, 59, 59, 64, 64, 75, 109, 123, 186, 186, 203, 212, 220, 225, 225, 226, 234, 234, 243, 243, 244, 258]}, "(ζ, ζ, 0)": {"ζ = 0": [0, 0, 0, 58, 58, 72, 89, 89, 90, 170, 170, 186, 191, 192, 208, 222, 222, 234, 234, 238, 239, 244, 244, 248], "ζ = 1/8*": [23, 25, 42, 59, 64, 72, 80, 87, 96, 161, 169, 187, 192, 194, 202, 222, 225, 233, 235, 237, 243, 245, 245, 247], "ζ = 1/4*": [40, 50, 58, 59, 70, 73, 78, 91, 93, 154, 170, 178, 193, 200, 202, 222, 227, 232, 233, 239, 243, 243, 248, 248], "ζ = 3/8*": [49, 51, 53, 54, 66, 69, 73, 86, 118, 161, 161, 179, 195, 206, 211, 223, 224, 232, 235, 237, 241, 242, 246, 248], "ζ = 1/2": [43, 48, 51, 53, 54, 64, 83, 83, 138, 148, 164, 182, 199, 209, 218, 218, 225, 231, 233, 238, 239, 244, 244, 247]}, "(0, 0, ζ)": {"ζ = 0": [0, 0, 0, 58, 58, 72, 89, 89, 90, 170, 170, 186, 191, 192, 208, 222, 222, 234, 234, 238, 239, 244, 244, 248], "ζ = 1/4*": [16, 16, 31, 59, 59, 69, 85, 85, 88, 173, 173, 181, 188, 193, 215, 222, 222, 234, 234, 238, 239, 243, 243, 249], "ζ = 1/2*": [31, 31, 58, 60, 60, 65, 76, 76, 83, 162, 179, 179, 193, 200, 222, 223, 223, 234, 234, 234, 241, 243, 243, 252], "ζ = 3/4*": [43, 43, 56, 60, 60, 68, 68, 78, 89, 141, 184, 184, 200, 207, 222, 224, 224, 229, 234, 234, 243, 243, 243, 256], "ζ = 1": [48, 48, 54, 59, 59, 64, 64, 75, 109, 123, 186, 186, 203, 212, 220, 225, 225, 226, 234, 234, 243, 243, 244, 258]}}, "density_of_states": {"bin_width_cm-1": 20, "percent_of_modes": [0, 1, 11, 15, 7, 1, 2, 5, 6, 5, 8, 21, 16]}, "mean_frequency_cm-1": 161, "mean_frequency_by_element_cm-1": {"Cd": 108, "Ga": 165, "Sn": 139, "As": 177}, "debye_temperature_of_the_mean_frequency_K": 308, "widest_gap_cm-1": 0, "zero_point_energy_meV_per_atom": 29.9, "vibrational_free_energy_meV_per_atom": {"50 K": 29, "100 K": 24, "200 K": 3, "298 K": -29, "600 K": -171, "1000 K": -417}, "vibrational_entropy_J_per_K_mol_atoms": {"50 K": 5.0, "100 K": 13.3, "200 K": 26.7, "298 K": 35.9, "600 K": 52.7, "1000 K": 65.4}, "isochoric_heat_capacity_J_per_K_mol_atoms": {"50 K": 8.2, "100 K": 16.0, "200 K": 21.9, "298 K": 23.5, "600 K": 24.6, "1000 K": 24.8}, "isochoric_specific_heat_at_298_K_J_per_g_K": 0.28, "mean_on_site_force_constant_N_per_m": {"Cd": 106, "Ga": 134, "Sn": 176, "As": 161}, "rms_displacement_along_one_axis_at_298_K_Å": {"Cd": 0.118, "Ga": 0.102, "Sn": 0.096, "As": 0.096}, "rms_displacement_along_one_axis_at_0_K_Å": {"Cd": 0.044, "Ga": 0.045, "Sn": 0.038, "As": 0.042}, "rms_displacement_by_axis_at_298_K_Å": {"Cd": {"c": 0.118, "perpendicular to c": 0.118}, "Ga": {"c": 0.102, "perpendicular to c": 0.101}, "Sn": {"c": 0.092, "perpendicular to c": 0.098}, "As": {"c": 0.096, "perpendicular to c": 0.096}}}, "ground_state": {"method": "r²SCAN+rVV10", "program": "dft", "energy_above_hull_meV_per_atom": 24, "magnetic_order": "none"}, "notes_on_the_results": {"notes": ["With so small a gap the electrons are smeared by 0.15 eV, as a metal's are, which can put some of them across it.", "The zone's boundary is listed only where a wave doubles the cell. The softest mode there has 42% of its kinetic energy on Cd, 33% on As and 24% on Sn, and moves the atoms mostly perpendicular to c. Cd moves furthest.", "The spectrum has no gap wider than 6 cm⁻¹.", "The remaining notes are on the crystal's structure and ground state.", "In r²SCAN+rVV10, a gap as narrow as this crystal's is often half the real one, or less."]}, "run_times": {"this_property": ["r²SCAN+rVV10 single point (8 atoms, 576 k-points): 32 s on 4 vCPUs (AMD EPYC).", "r²SCAN+rVV10 single point, 34 runs: from 23 s (8 atoms, 576 k-points) to 83 s (16 atoms, 288 k-points) on 16 vCPUs (AMD EPYC), summing to 31 min.", "phonopy, phonon spectrum and thermal properties from given force constants (8 atoms): 2 s on 4 vCPUs (Intel Xeon).", "phonopy, phonon density of states from given force constants (8 atoms): 1 s on 4 vCPUs (Intel Xeon).", "phonopy, phonon dispersion from given force constants (8 atoms): 1 s on 4 vCPUs (Intel Xeon).", "Together these used 8.3 vCPU-hours."]}}